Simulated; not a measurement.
{"formula": "C28H26Cu2N6S4", "space_group": "P-1", "property": "spin–orbit splittings at the band edges", "method": {"name": "r²SCAN with spin–orbit coupling", "program": "dft", "known_error": "In our tests on 11 semiconductors with no atom heavier than tellurium, r²SCAN's split-off energies were typically 5% under the measured ones (in Carrier and Wei, arXiv:cond-mat/0403409), while its gaps are usually too narrow, and its spin splittings have had only one test against measurement (Sakano et al., arXiv:1205.3005)."}, "notes": ["The bands, and so the gap, were made self-consistent with spin–orbit coupling, with no atom moved.", "The crystal has an inversion, which with time reversal keeps every level twofold, so no band's spins are split.", "Coordinates of k are in the reciprocal axes of the conventional cell.", "The remaining notes are on the crystal's structure and ground state.", "r²SCAN+rVV10 puts Cu's and Ag's filled d levels too high, so such a compound's gap is typically 0.6 to 1.1 eV too narrow, and can close."], "values": {"r²SCAN_gap_without_the_coupling_eV": 0.63, "r²SCAN_gap_with_the_coupling_eV": 0.62, "valence_top_at": "zone-boundary point k = (0.5, 0, 0)", "conduction_bottom_at": "zone-boundary point k = (0, 0.5, −0.5)", "valence_spin_splitting_meV": 0, "valence_spin_splitting_coefficient_α_eV_Å": 0, "conduction_spin_splitting_meV": 0, "conduction_spin_splitting_coefficient_α_eV_Å": 0}, "structure": {"cell": {"a": 7.885, "b": 8.88, "c": 10.599, "alpha": 102.8, "beta": 95.1, "gamma": 106.43}, "sites": [["N", "2i", 0.0585, 0.3843, 0.0933], ["N", "2i", 0.1446, 0.581, 0.6393], ["N", "2i", 0.2551, 0.1739, 0.2149], ["H", "2i", 0.0109, 0.0581, 0.2611], ["H", "2i", 0.0428, 0.1841, 0.5521], ["H", "2i", 0.1088, 0.9544, 0.0888], ["H", "2i", 0.1089, 0.2646, 0.3487], ["H", "2i", 0.1573, 0.0664, 0.614], ["H", "2i", 0.1836, 0.8542, 0.8665], ["H", "2i", 0.2401, 0.9814, 0.3879], ["H", "2i", 0.3412, 0.1869, 0.4752], ["H", "2i", 0.3218, 0.6235, 0.0578], ["H", "2i", 0.3646, 0.9094, 0.6931], ["H", "2i", 0.3914, 0.5382, 0.828], ["H", "2i", 0.3895, 0.8321, 0.2674], ["H", "2i", 0.4128, 0.3961, 0.3374], ["Cu", "2i", 0.0185, 0.5105, 0.2533], ["C", "2i", 0.067, 0.3464, 0.9811], ["C", "2i", 0.0836, 0.0744, 0.5247], ["C", "2i", 0.1355, 0.1494, 0.3135], ["C", "2i", 0.201, 0.6089, 0.5453], ["C", "2i", 0.2133, 0.0961, 0.4261], ["C", "2i", 0.2202, 0.0637, 0.1004], ["C", "2i", 0.2881, 0.9694, 0.8811], ["C", "2i", 0.3231, 0.0885, 0.0017], ["C", "2i", 0.3899, 0.0001, 0.7858], ["C", "2i", 0.3953, 0.3145, 0.2416], ["C", "2i", 0.4318, 0.7354, 0.0747], ["C", "2i", 0.4655, 0.2376, 0.025], ["C", "2i", 0.4701, 0.8523, 0.1915], ["C", "2i", 0.4991, 0.3489, 0.1491], ["S", "2i", 0.0786, 0.2922, 0.8249], ["S", "2i", 0.2794, 0.6487, 0.4142]], "relaxed_in": "r²SCAN+rVV10", "starting_structure": "a measured one from the Crystallography Open Database"}, "ground_state": {"method": "r²SCAN+rVV10", "program": "dft", "energy_above_hull_meV_per_atom": 202, "magnetic_order": "none"}, "notes_on_the_results": {"notes": ["Without the coupling, neither edge is a threefold level that lies clear of the other bands, so no split-off energy is given.", "The remaining notes are on the crystal's structure and ground state.", "Its volume ends 6% smaller than in the measured structure from which it began. The calculation leaves out thermal and zero-point expansion."]}, "run_times": {"this_property": ["r²SCAN single point, 2 runs (66 atoms): 15 s (18 k-points) and 33 s (64 k-points) on 16 vCPUs (AMD EPYC).", "r²SCAN single point with band energies, 2 runs (66 atoms, 36 k-points): 40 s (bands at 68 k-points) and 52 s (bands at 139 k-points) on 16 vCPUs (AMD EPYC).", "r²SCAN+SOC single point with band energies (66 atoms, 30 k-points, with a search for the band edges over many further k-points): 51 s on 16 vCPUs (AMD EPYC).", "Together these used 51 vCPU-minutes."]}}